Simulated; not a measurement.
{"formula": "MoN2", "space_group": "P6_3/mmc", "property": "refractive index and optical absorption", "method": {"name": "r²SCAN by independent particles, moved to HSE06's gap, without excitons, local fields, phonons or spin–orbit coupling", "program": "dft", "known_error": "In our tests on 54 crystals with direct gaps over 1.2 eV, it missed the refractive index measured below the gap by 3% on average, while Abbe numbers were about a quarter too high, and absorption near the edge was often only half the measured."}, "notes": ["The onsets share the error of HSE06's gap. In our tests on 150 semiconductors to which it gave 1 to 4 eV, HSE06 missed the measured gap by 0.3 eV on average, and was up to about 1 eV too narrow in ionic ones.", "The remaining notes are on the crystal's structure and ground state.", "The gap in r²SCAN is typically 20 to 30% too narrow, by our tests."], "caution": "Some of these results are doubtful; see the notes after them.", "values": {"refractive_index_at_long_wavelengths": 3.89, "electronic_permittivity": 15.2, "refractive_index_at_589_nm": 4.67, "refractive_index_at_589_nm_by_polarisation": {"across c": 4.99, "along c": 4.02}, "birefringence_at_long_wavelengths": 0.366, "birefringence_at_589_nm": 0.969, "abbe_number": null, "onset_of_direct_absorption_at_1_per_μm_eV": 1.58, "onset_above_band_gap_eV": 0.0, "onset_of_direct_absorption_at_10_per_μm_eV": 1.86, "direct_absorption_at_589_nm_per_μm": 18, "efficiency_of_an_ideal_solar_cell_0.5_μm_thick_by_direct_absorption_percent": 30.6}, "structure": {"cell": {"a": 2.912, "c": 7.715}, "sites": [["Mo", "2c", "1/3", "2/3", 0.25], ["N", "4e", 0, 0, 0.0893]], "relaxed_in": "r²SCAN", "starting_structure": "a calculated one from the Open Quantum Materials Database"}, "ground_state": {"method": "r²SCAN", "program": "dft", "energy_above_hull_meV_per_atom": 32, "magnetic_order": "none"}, "notes_on_the_results": {"notes": ["Every transition is moved up by 0.28 eV, which makes the least direct gap 1.58 eV, as in HSE06. That is also its band gap.", "The transition across r²SCAN's least direct gap, at H, is allowed: its Kane energy 2|p|²/m is 1.69 eV, as a mean over polarisations (2.4 across c and 0.32 along c). Several states lie at each end, and the Kane energy is summed over those at one end.", "The polarisations' onsets lie close together: their spread, from where one reaches 1 per μm to where all do, is 0.06 eV.", "Up to 9 eV, the mean ε₂, smoothed, has peaks of 8.9 at 2.2 eV, 29 at 3.9 eV, 19 at 5.5 eV and 6.5 at 8.4 eV.", "Light of 589 nm lies above the direct gap, so the index there is the real part of a complex one, which we haven't tested and which can change fast with the wavelength. The mean index doesn't rise from 656 nm to 486, where it is 4.61 and 4.24, so it has no Abbe number.", "Sunlight (AM1.5G) offers 26.2 mA/cm² above the band gap of 1.58 eV, of which a film 500 nm thick on a mirror, with no reflection at its front, absorbs 26.0. With only the radiative loss of a perfect absorber with that gap, a film's efficiency would be 30.6%.", "Spin–orbit coupling, which is left out, narrows the least direct gap by 0.07 eV, and may move the onsets by as much."]}, "run_times": {"this_property": ["HSE06 single point (6 atoms, 324 k-points): 8 s on 16 vCPUs (AMD EPYC).", "r²SCAN single point with independent-particle optics, 2 runs (6 atoms, 400 k-points): 4 s (1 k-point for the optics, 18 empty bands) and 2.0 min (25 empty bands) on 4 vCPUs (AMD EPYC).", "Together these used 10 vCPU-minutes."]}}